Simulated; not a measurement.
{"step": "BOCH(CH2N(CH3)2)(CH3)* → dmap* + B*", "abbreviations": {"dmap": "1-dimethylamino-2-propoxide, C5H12NO"}, "face": "Cu(111)", "about": "Part of a network of reactions for the thermal atomic layer deposition of Cu on itself. The slab was cut from the crystal at rev-vdW-DF2's lattice (a = 3.608 Å), and is 6.2 Å thick, with its lowest 50% of atoms held. In rev-vdW-DF2's tests of this slab with Cl, CO and an adatom, a finer k-mesh than the energies' moved an energy of adsorption by up to 0.02 eV (1.4%), a wider cell (where the site was the same) by 0.03 eV (2.2%), and more held layers by 0.04 eV (3.0%), where the percentages are of those energies' mean size.", "method": "Plane-wave PAW DFT in our DFT code. rev-vdW-DF2 made the structures and vibrations, from starts that learned potentials proposed, and r²SCAN+rVV10, optB88-vdW and RPBE are single points on those structures. optB88-vdW is close kin to rev-vdW-DF2, so their agreement shows little, and RPBE has no dispersion, so it binds large fragments too weakly. A star marks what is adsorbed. Each fragment is alone in its cell on a clean face, where a film that grows is crowded and rough. Energies are electronic, with no zero-point energy unless they say so. The slab is Cu64, with its lowest 32 atoms held, in a cell of 0.90 nm² by 25 Å, with a dipole correction. Its k-mesh is 2×2 shifted for structures and 4×4 shifted for energies, which are extrapolated from a Gaussian smearing of 0.2 eV. Each energy had a search for lower electronic states. rev-vdW-DF2's also tested for a magnet, and the other methods have spin only where it found one. Wavenumbers are with the slab held still, so by the reduced mass the stretch of a bond to one of its atoms is too low, by up to about half where that atom is much the lighter. Reactants and products are each at their lowest found, and apart, from runs that aren't among those timed here. Atoms count as bonded within 1.22 times the sum of their covalent radii plus 0.1 Å, and hollows of different stacking aren't told apart.", "search": "The learned potential PET-MAD began 18 scans and 40 guesses with the bonds half made, and refined the lowest, which it also tried at 24 other places. Another learned potential climbed from 32 copies of the lowest tops. DFT tried 4 of the lowest paths, and a lower one may exist. Moves between sites and conformers are taken to be faster than the step. One calculator jumped between all these structures, which is the likely cause of any warning on its trajectory's energy.", "known_errors": ["Against 15 barriers of small molecules on Ru, Rh, Ir and NiAl, derived from measurements (three are those of functionals that match molecular beams, one of them RPBE), the mean absolute error was 0.41 eV (46% of the mean size) in rev-vdW-DF2, 0.50 (55%) in r²SCAN+rVV10, 0.35 (39%) in optB88-vdW and 0.16 (18%) in RPBE. On average rev-vdW-DF2 put the 7 from the gas 0.56 eV (77%) too low, the 5 splittings on the surface 0.29 eV (31%) too low and the 3 recombinations 0.28 eV (22%) too high. In rev-vdW-DF2, 29 differences between them of over 0.2 eV (0.87 on average) were 58% off, and 86% had the right sign. So rev-vdW-DF2 missed our pass mark (0.2 eV and 25%, with differences under 50% off and 85% right in sign). RPBE met it. Trends between faces are barely tested. No measured case had a halogen, a precursor or a large ligand, or was on Mo or a silicide.", "A random 162 steps were searched again on PET-MAD alone, about three times as hard and from another seed. In rev-vdW-DF2 its top was over 0.1 eV lower (about 14% of a typical barrier) in 24, and that much higher in 11. Only 10 of the lower ones were converged saddles that lead to the products, and those were at most 0.5 eV lower.", "As a test of the program alone, VASP made r²SCAN+rVV10 single points on the same structures for 1099 steps of smaller fragments without spin. Its barriers differed from our DFT code's by a mean 0.004 eV (0.6% of their mean size), and by at most 0.03."], "outcome": "The top is a saddle that was converged on DFT's forces, with a negative curvature along its mode. DFT relaxations from its two sides gave the structures before and after it. Those could stop at 0.05 eV/Å, so either may be a shelf and no true minimum.", "top_above_the_reactants_eV": {"rev-vdW-DF2": 2.73, "r²SCAN+rVV10": 2.59, "optB88-vdW": 2.76, "RPBE": 3.06, "range": "0.47 eV, 17% of their mean size (0.17 eV without RPBE)"}, "reaction_energy_eV": {"rev-vdW-DF2": 2.03, "r²SCAN+rVV10": 1.74, "optB88-vdW": 2.06, "RPBE": 2.43, "range": "0.69 eV, 33% of their mean size (0.32 eV without RPBE)", "signs": "agree"}, "rates": {"about": "By transition-state theory, at kT/h over the highest in free energy of the top and the two sides, with no tunnelling, diffusion or count of equivalent paths. Where two fragments meet, a constant is per site, and is to be multiplied by both coverages. The adsorbate's atoms vibrate harmonically on a rigid slab, with imaginary modes and those under 50 cm⁻¹ raised to that, which understates the entropy of what is loosely bound.", "°C": [200, 300, 400], "forward": {"rev-vdW-DF2_zero_point_change_to_the_top_eV": -0.05, "rev-vdW-DF2_prefactor_over_the_top_at_300_°C_per_s": "2.9e+12", "log10_rate_constant_per_s": {"rev-vdW-DF2": [-16.1, -11.1, -7.6], "r²SCAN+rVV10": [-14.6, -9.8, -6.5], "optB88-vdW": [-16.5, -11.4, -7.8], "RPBE": [-19.6, -14.0, -10.0], "range": [5.0, 4.2, 3.5], "range_without_RPBE": [1.9, 1.6, 1.3]}}, "backward": {"rev-vdW-DF2_zero_point_change_to_the_top_eV": -0.02, "rev-vdW-DF2_prefactor_over_the_top_at_300_°C_per_s": "6.8e+12", "log10_rate_constant_per_s": {"rev-vdW-DF2": [5.6, 6.9, 7.8], "r²SCAN+rVV10": [4.0, 5.6, 6.7], "optB88-vdW": [5.5, 6.8, 7.7], "RPBE": [6.3, 7.5, 8.3], "range": [2.3, 1.9, 1.6], "range_without_RPBE": [1.6, 1.3, 1.1]}}}, "in_rev-vdW-DF2": {"apart": {"BOCH(CH2N(CH3)2)(CH3)*": "B to 3 Cu", "B*": "B to 4 Cu", "dmap*": "O to 3 Cu; N to 1 Cu"}, "along_the_path": {"before": {"eV_against_the_top_on_the_structures_mesh": -2.57, "parting_B1–O2_Å": 1.31, "bonded": "B to 3 Cu"}, "top": {"eV_against_the_top_on_the_structures_mesh": 0.0, "parting_B1–O2_Å": 2.27, "bonded": "B to 4 Cu; O to 2 Cu; N to 1 Cu"}, "after": {"eV_against_the_top_on_the_structures_mesh": -0.8, "parting_B1–O2_Å": 3.86, "bonded": "B to 4 Cu; O to 3 Cu; N to 1 Cu"}}, "at_the_top": {"bonds_to_the_slab_Å": {"B1–Cu(s)": [1.87, 1.88, 2.15, 2.24], "O2–Cu(s)": [2.07, 2.08], "N12–Cu(s)": [2.28]}, "own_bonds_Å": {"O2–C3": 1.42, "C3–C5": 1.53, "C3–C9": 1.52, "C9–N12": 1.48, "N12–C13": 1.48, "N12–C17": 1.48}, "bader_charge_e": -0.47, "bader_charges_e": {"B1": 0.02, "O2": -1.04, "C3": 0.52, "C5": 0.02, "C9": 0.3, "N12": -0.93, "C13": 0.29, "C17": 0.29}, "work_function_eV": {"clean": 5.02, "with_it": 3.74}, "d_band_centre_of_the_bonded_atoms_when_clean_eV": -2.44, "largest_move_of_a_slab_atom_Å": 0.42, "wavenumbers_cm-1": "133i 50 61 87 133 172 182 194 212 220 254 293 308 335 382 406 444 464 515 522 627 817 844 900 921 988 1006 1047 1063 1077 1110 1147 1166 1218 1260 1289 1304 1345 1359 1382 1400 1416 1423 1426 1432 1440 1442 1447 2847 2870 2875 2889 2935 2939 2966 2980 3003 3007 3018 3022", "structure_Å": "B1 0.00 0.00 0.92; O2 0.91 -1.96 1.64; C3 1.25 -2.13 3.00; H4 0.78 -3.08 3.34; C5 0.68 -0.99 3.85; H6 1.13 -0.03 3.54; H7 -0.40 -0.92 3.70; H8 0.88 -1.15 4.92; C9 2.76 -2.21 3.19; H10 2.98 -2.27 4.28; H11 3.20 -1.28 2.80; N12 3.44 -3.34 2.52; C13 2.90 -4.63 3.01; H14 3.51 -5.45 2.60; H15 1.87 -4.78 2.66; H16 2.93 -4.67 4.11; C17 4.86 -3.27 2.90; H18 4.97 -3.36 4.00; H19 5.29 -2.31 2.58; H20 5.42 -4.09 2.42; Cu(s) -0.89 -1.27 -0.15; Cu(s) -1.70 1.06 0.13; Cu(s) 1.90 -0.90 0.14; Cu(s) 0.85 1.41 0.02; Cu(s) 0.67 -3.32 0.10; Cu(s) 3.27 -3.25 0.25"}}, "run_times": ["a search for a fragment's poses with the learned potential PET-MAD (84 atoms): 690 s on 16 vCPUs (Intel Xeon).", "a search for a step's saddles with the learned potential PET-MAD (84 atoms): 660 s on 16 vCPUs (Intel Xeon).", "rev-vdW-DF2 search for a saddle and its ends in our DFT code, with the learned potential PET-MAD choosing the steps, 2 runs (84 atoms): 396 to 973 s each on 16 vCPUs (AMD EPYC).", "rev-vdW-DF2 relaxation of a slab in our DFT code (64 atoms): 33 s on 16 vCPUs (AMD EPYC).", "rev-vdW-DF2 single point on a slab in our DFT code, with a search for lower electronic states, 3 runs (64 to 84 atoms): 22 to 350 s each on 16 vCPUs (AMD EPYC).", "r²SCAN+rVV10 single point on a slab in our DFT code, with a search for lower electronic states, 2 runs (64 to 84 atoms): 210 to 352 s each on 16 vCPUs (AMD EPYC, Intel Xeon).", "optB88-vdW single point on a slab in our DFT code, with a search for lower electronic states, 2 runs (64 to 84 atoms): 73 to 97 s each on 16 vCPUs (AMD EPYC, Intel Xeon).", "RPBE single point on a slab in our DFT code, with a search for lower electronic states, 2 runs (64 to 84 atoms): 50 to 97 s each on 16 vCPUs (AMD EPYC).", "searches for saddles and their ends with a learned potential, and not DFT (84 atoms): 17 s on one shared H100.", "rev-vdW-DF2 force constants of an adsorbate by finite differences in our DFT code, 4 runs (84 atoms): 433 to 1,464 s each on 16 vCPUs (AMD EPYC, Intel Xeon)."]}